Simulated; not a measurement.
{"formula": "SeO2", "space_group": "P4_2/mbc", "property": "large polarons", "method": {"name": "r²SCAN+rVV10, by Fröhlich's model and Feynman's solution of it, from the band masses, the Born charges and the vibrations at Γ, with the response to a field in r²SCAN", "program": "dft", "known_error": "In our tests on six simple semiconductors and halides, the electrons' coupling lay within 20% of the value that follows from measurements in five (listed by Devreese, arXiv:cond-mat/0004497) and was half of it in CuCl (whose measured phonon we took from memory), and holes, edges of d or f bands and compounds of Pb, Bi or Po weren't tested."}, "notes": ["Spin–orbit coupling is left out. Where the edge is made of the p, d or f levels of Se, it can change a mass severalfold, and the other values change with the mass.", "Masses are in electron masses, at the polar phonons' energy from each band edge, and α is the Fröhlich coupling. The model leaves out short-range forces, which can trap a carrier whatever its α.", "The remaining notes are on the crystal's structure and ground state.", "The gap in r²SCAN+rVV10 is typically 20 to 30% too narrow, by our tests."], "structure": {"cell": {"a": 8.283, "c": 5.065}, "sites": [["Se", "8h", 0.1352, 0.207, 0], ["O", "8g", 0.3622, 0.8622, 0.25], ["O", "8h", 0.0586, 0.8278, 0]], "relaxed_in": "r²SCAN+rVV10", "starting_structure": "a measured one from the Crystallography Open Database"}, "values": {"electron_frohlich_coupling": 1.83, "electron_polaron_binding_meV": 123, "electron_polaron_mass_m_e": 1.0, "hole_frohlich_coupling": 2.75, "hole_polaron_binding_meV": 188, "hole_polaron_mass_m_e": 2.9, "mean_longitudinal_polar_phonon_meV": 66}, "ground_state": {"method": "r²SCAN+rVV10", "program": "dft", "energy_above_hull_meV_per_atom": 0, "magnetic_order": "none"}, "notes_on_the_results": {"notes": ["ε∞ is 3.92 and ε₀ is 9.89, and 1/ε∞ − 1/ε₀, as a mean over directions, is 0.144. The longitudinal polar modes that screen most lie between 39 and 114 meV.", "Electrons, at M: the conductivity mass is 0.66, and α uses ⟨√m⟩² = 0.77, over 2 bands. Summed over the polar modes, α is 1.83, and with a mean phonon of 66 meV the length √(ħ/2mω) is 8.7 Å. The polaron is bound by 123 meV, and its mass is 1.0. With the band's anisotropy, the coupling is taken to add to the polaron's mass as α = 2.27 would in a round band. The bands' mixing, which is left out, would make the polaron heavier. By direction and band, the masses run from about 0.34 to 2.4 or more, so one mass stands for them only roughly. Another valley, 0.08 eV further from the gap, is left out.", "Holes, at Z: the conductivity mass is 1.6, and α uses ⟨√m⟩² = 1.6, over 2 bands. Summed over the polar modes, α is 2.75, and with a mean phonon of 66 meV the length √(ħ/2mω) is 5.9 Å. That is only a few atomic spacings, so the model's values are rough, and the carrier may well trap itself and hop. The polaron is bound by 188 meV, and its mass is 2.9. The bands' mixing, which is left out, would make the polaron heavier."]}, "run_times": {"this_property": ["r²SCAN+rVV10 finite-difference Γ-point phonons with their ground state (24 atoms, 24 k-points): 2.8 min on 16 vCPUs (AMD EPYC).", "r²SCAN DFPT permittivity and Born charges with their ground state (24 atoms, 24 k-points, 96-point k-mesh for the field's response in a reduced basis): 64 s on 16 vCPUs (AMD EPYC).", "r²SCAN+rVV10 single point with band energies, 2 runs (24 atoms, 24 k-points, bands at 49 k-points): 8 s each on 16 vCPUs (AMD EPYC).", "r²SCAN+rVV10 single point with band energies, 2 runs (24 atoms, 24 k-points, bands at 3 k-points): 10 s each on 4 vCPUs (AMD EPYC).", "Together these used 67 vCPU-minutes."]}}